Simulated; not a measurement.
{"formula": "ScTa2C2", "space_group": "C2/c", "property": "orbital make-up of the electronic states", "method": {"name": "r²SCAN, with Löwdin's projections of the states", "program": "our DFT code", "known_error": "In our tests on 61 crystals, our DFT code and VASP agreed within 0.05 eV on a centre and 1 point on a share nine times in ten, but another choice of orbitals often changes a share by 10 to 60% of itself, and typically moves a centre by 0.1 eV, or by 0.3 for an early metal's d and 0.7 for a metal's p."}, "notes": ["Our DFT code projects the states on free atoms' orbitals, made orthogonal by Löwdin's method, and our own script averages over energy, so counts and shares are approximate.", "A shell's centre is the mean energy of the middle 80% of its filled states, over all its element's atoms, and its marks are the means around their 10% and 90% points. Its count includes its share of the bonds, so a formally empty shell has one too.", "Energies are from the Fermi level, and states are counted down to −17 eV. A shell may have gaps between its marks, so its centre is a mean and needn't be a level. Weight in a distant band can pull a mark far out, and the centre too.", "Densities of states are of both spins, and are converged to about 5%, except beside narrow peaks and in dips. Those at the Fermi level are averaged over about 0.1 eV, so beside a steep edge they take in its tail.", "The rest of the states lies in shells that aren't named, such as most elements' outer s, or in no orbital, as between the atoms. Most metals' empty p shells aren't projected on, so their neighbours' counts and shares take in part of that weight.", "The d shell of Sc is wide enough to take in part of the neighbours' states, so its weight in the filled states and at the Fermi level can be too high.", "These states are calculated without spin–orbit coupling, which would split Ta 5d."], "structure": {"cell": {"a": 5.529, "b": 9.469, "c": 5.535, "beta": 110.41}, "sites": [["Sc", "4e", 0, 0.082, 0.25], ["Ta", "4e", 0, 0.4387, 0.25], ["Ta", "4e", 0, 0.7563, 0.25], ["C", "8f", 0.2397, 0.4129, 0.0017]], "relaxed_in": "r²SCAN", "starting_structure": "a calculated one from the Alexandria database"}, "values": {"filled_shells": {"Sc 3d": {"electrons_per_atom": 1.8, "centre_eV": -2.64, "lower_mark_eV": null, "upper_mark_eV": -0.4}, "Ta 5d": {"electrons_per_atom": 3.8, "centre_eV": -3.24, "lower_mark_eV": null, "upper_mark_eV": -0.6}, "C 2p": {"electrons_per_atom": 3.3, "centre_eV": -4.01, "lower_mark_eV": -5.9, "upper_mark_eV": -2.3}}, "states_at_the_fermi_level_per_eV_per_atom": 0.37, "mean_states_per_eV_per_atom_in_ranges_from_the_fermi_level": {"−1.5 to 0 eV": 0.42, "−0.3 to 0 eV": 0.38, "0 to 0.3 eV": 0.43, "0 to 1.5 eV": 0.4}, "shares_at_the_fermi_level_percent": {"Ta 5d": 60, "Sc 3d": 24, "C 2p": 10, "the rest": 6}, "states_at_the_fermi_level_per_eV_per_atom_of_its_element": {"Sc 3d": 0.44, "Ta 5d": 0.55, "C 2p": 0.092}}, "ground_state": {"method": "r²SCAN", "program": "our DFT code", "energy_above_hull_meV_per_atom": 79, "magnetic_order": "none"}, "notes_on_the_results": {"notes": ["Part of Sc 3d lies far down, among the s bands, which pull its lower mark down to −8.0 eV, so that isn't given as a value.", "Part of Ta 5d lies far down, among the s bands, which pull its lower mark down to −8.5 eV, so that isn't given as a value.", "Within 1.5 eV of the Fermi level the density of states, per eV and atom and averaged over about 0.1 eV, is highest (0.50) at −1.45 eV. Within 1.5 eV of the Fermi level it is lowest (0.34) at +1.20 eV."]}, "run_times": {"this_property": ["Our DFT code, r²SCAN single point with density of states (10 atoms, 448 k-points, 2,925-point k-mesh for the density of states): 27 s on 16 vCPUs (AMD EPYC)."]}}